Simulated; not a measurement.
{"formula": "SiC", "space_group": "P3m1", "property": "infrared spectrum", "method": {"name": "r²SCAN, from the harmonic vibrations at Γ and the Born charges", "program": "dft", "known_error": "In our tests of r²SCAN on 200 measured infrared and Raman lines of 41 crystals, half of the frequencies were within 1.6% and nine in ten within 7%, soft ones worst, but no intensity was compared with a measurement."}, "notes": ["By symmetry, the optical modes are 41A1 + 41E, seen in both Raman and infrared spectra.", "Only a few kinds of bond are examined in naming a mode's motion, so it may also stretch others.", "The lines are at their harmonic, transverse frequencies. Stability away from Γ wasn't calculated. Intensities are areas, averaged over directions and for a mole of the formula as it's written. A relative one has the largest as 100. Brackets give the direction of the field that is absorbed. Only the main shares of the kinetic energy are given.", "The remaining notes are on the crystal's structure and ground state.", "The gap in r²SCAN is typically 20 to 30% too narrow, by our tests."], "structure": {"cell": {"a": 3.079, "c": 52.865}, "sites": [["Si", "1a", 0, 0, 0], ["Si", "1a", 0, 0, 0.0953], ["Si", "1a", 0, 0, 0.238], ["Si", "1a", 0, 0, 0.4285], ["Si", "1a", 0, 0, 0.5238], ["Si", "1a", 0, 0, 0.7142], ["Si", "1a", 0, 0, 0.8095], ["Si", "1b", "1/3", "2/3", 0.0477], ["Si", "1b", "1/3", "2/3", 0.1905], ["Si", "1b", "1/3", "2/3", 0.3333], ["Si", "1b", "1/3", "2/3", 0.4761], ["Si", "1b", "1/3", "2/3", 0.619], ["Si", "1b", "1/3", "2/3", 0.7619], ["Si", "1b", "1/3", "2/3", 0.9048], ["Si", "1c", "2/3", "1/3", 0.1429], ["Si", "1c", "2/3", "1/3", 0.2856], ["Si", "1c", "2/3", "1/3", 0.3809], ["Si", "1c", "2/3", "1/3", 0.5714], ["Si", "1c", "2/3", "1/3", 0.6667], ["Si", "1c", "2/3", "1/3", 0.8571], ["Si", "1c", "2/3", "1/3", 0.9524], ["C", "1a", 0, 0, 0.0357], ["C", "1a", 0, 0, 0.131], ["C", "1a", 0, 0, 0.2738], ["C", "1a", 0, 0, 0.4642], ["C", "1a", 0, 0, 0.5595], ["C", "1a", 0, 0, 0.7499], ["C", "1a", 0, 0, 0.8453], ["C", "1b", "1/3", "2/3", 0.0835], ["C", "1b", "1/3", "2/3", 0.2262], ["C", "1b", "1/3", "2/3", 0.3691], ["C", "1b", "1/3", "2/3", 0.512], ["C", "1b", "1/3", "2/3", 0.6548], ["C", "1b", "1/3", "2/3", 0.7977], ["C", "1b", "1/3", "2/3", 0.9406], ["C", "1c", "2/3", "1/3", 0.1786], ["C", "1c", "2/3", "1/3", 0.3213], ["C", "1c", "2/3", "1/3", 0.4166], ["C", "1c", "2/3", "1/3", 0.6071], ["C", "1c", "2/3", "1/3", 0.7024], ["C", "1c", "2/3", "1/3", 0.8928], ["C", "1c", "2/3", "1/3", 0.9881]], "relaxed_in": "r²SCAN", "starting_structure": "a calculated one from the Materials Project"}, "values": {"infrared_active_lines": 82, "strongest_line_cm-1": 800, "its_intensity_km_per_mol": 1217, "total_intensity_km_per_mol": 2583, "highest_polar_longitudinal_frequency_cm-1": 978, "lines": [{"frequency_cm-1": 46, "symmetry": "E (⊥ c)", "relative_intensity": 0, "raman_active": true, "kinetic_energy": "Si 70%, C 30%"}, {"frequency_cm-1": 46, "symmetry": "E (⊥ c)", "relative_intensity": 0, "raman_active": true, "kinetic_energy": "Si 70%, C 30%"}, {"frequency_cm-1": 84, "symmetry": "A1 (∥ c)", "relative_intensity": 0, "raman_active": true, "kinetic_energy": "Si 70%, C 30%"}, {"frequency_cm-1": 84, "symmetry": "A1 (∥ c)", "relative_intensity": 0, "raman_active": true, "kinetic_energy": "Si 70%, C 30%"}, {"frequency_cm-1": 90, "symmetry": "E (⊥ c)", "relative_intensity": 0, "raman_active": true, "kinetic_energy": "Si 71%, C 29%"}, {"frequency_cm-1": 91, "symmetry": "E (⊥ c)", "relative_intensity": 0, "raman_active": true, "kinetic_energy": "Si 71%, C 29%"}, {"frequency_cm-1": 130, "symmetry": "E (⊥ c)", "relative_intensity": 0, "raman_active": true, "kinetic_energy": "Si 71%, C 29%"}, {"frequency_cm-1": 131, "symmetry": "E (⊥ c)", "relative_intensity": 0, "raman_active": true, "kinetic_energy": "Si 71%, C 29%"}, {"frequency_cm-1": 166, "symmetry": "E (⊥ c)", "relative_intensity": 0, "raman_active": true, "kinetic_energy": "Si 72%, C 28%"}, {"frequency_cm-1": 167, "symmetry": "A1 (∥ c)", "relative_intensity": 0, "raman_active": true, "kinetic_energy": "Si 71%, C 29%"}, {"frequency_cm-1": 167, "symmetry": "A1 (∥ c)", "relative_intensity": 0, "raman_active": true, "kinetic_energy": "Si 71%, C 29%"}, {"frequency_cm-1": 167, "symmetry": "E (⊥ c)", "relative_intensity": 0, "raman_active": true, "kinetic_energy": "Si 72%, C 28%"}, {"frequency_cm-1": 197, "symmetry": "E (⊥ c)", "relative_intensity": 0, "raman_active": true, "kinetic_energy": "Si 73%, C 27%"}, {"frequency_cm-1": 197, "symmetry": "E (⊥ c)", "relative_intensity": 0, "raman_active": true, "kinetic_energy": "Si 73%, C 27%"}, {"frequency_cm-1": 222, "symmetry": "E (⊥ c)", "relative_intensity": 0, "raman_active": true, "kinetic_energy": "Si 73%, C 27%"}, {"frequency_cm-1": 222, "symmetry": "E (⊥ c)", "relative_intensity": 0, "raman_active": true, "kinetic_energy": "Si 73%, C 27%"}, {"frequency_cm-1": 240, "symmetry": "E (⊥ c)", "relative_intensity": 0, "raman_active": true, "kinetic_energy": "Si 74%, C 26%"}, {"frequency_cm-1": 244, "symmetry": "E (⊥ c)", "relative_intensity": 0, "raman_active": true, "kinetic_energy": "Si 74%, C 26%"}, {"frequency_cm-1": 246, "symmetry": "A1 (∥ c)", "relative_intensity": 0, "raman_active": true, "kinetic_energy": "Si 72%, C 28%"}, {"frequency_cm-1": 247, "symmetry": "A1 (∥ c)", "relative_intensity": 0, "raman_active": true, "kinetic_energy": "Si 72%, C 28%"}, {"frequency_cm-1": 256, "symmetry": "E (⊥ c)", "relative_intensity": 0, "raman_active": true, "kinetic_energy": "Si 74%, C 26%"}, {"frequency_cm-1": 257, "symmetry": "E (⊥ c)", "relative_intensity": 0, "raman_active": true, "kinetic_energy": "Si 74%, C 26%"}, {"frequency_cm-1": 266, "symmetry": "E (⊥ c)", "relative_intensity": 0, "raman_active": true, "kinetic_energy": "Si 75%, C 25%"}, {"frequency_cm-1": 266, "symmetry": "E (⊥ c)", "relative_intensity": 0, "raman_active": true, "kinetic_energy": "Si 75%, C 25%"}, {"frequency_cm-1": 271, "symmetry": "E (⊥ c)", "relative_intensity": 0, "raman_active": true, "kinetic_energy": "Si 75%, C 25%"}, {"frequency_cm-1": 271, "symmetry": "E (⊥ c)", "relative_intensity": 0, "raman_active": true, "kinetic_energy": "Si 75%, C 25%"}, {"frequency_cm-1": 322, "symmetry": "A1 (∥ c)", "relative_intensity": 0, "raman_active": true, "kinetic_energy": "Si 73%, C 27%"}, {"frequency_cm-1": 323, "symmetry": "A1 (∥ c)", "relative_intensity": 0, "raman_active": true, "kinetic_energy": "Si 73%, C 27%"}, {"frequency_cm-1": 392, "symmetry": "A1 (∥ c)", "relative_intensity": 0, "raman_active": true, "kinetic_energy": "Si 75%, C 25%"}, {"frequency_cm-1": 393, "symmetry": "A1 (∥ c)", "relative_intensity": 0, "raman_active": true, "kinetic_energy": "Si 75%, C 25%"}, {"frequency_cm-1": 456, "symmetry": "A1 (∥ c)", "relative_intensity": 0, "raman_active": true, "kinetic_energy": "Si 78%, C 22%"}, {"frequency_cm-1": 457, "symmetry": "A1 (∥ c)", "relative_intensity": 0, "raman_active": true, "kinetic_energy": "Si 78%, C 22%"}, {"frequency_cm-1": 509, "symmetry": "A1 (∥ c)", "relative_intensity": 0, "raman_active": true, "kinetic_energy": "Si 82%, C 18%"}, {"frequency_cm-1": 516, "symmetry": "A1 (∥ c)", "relative_intensity": 0, "raman_active": true, "kinetic_energy": "Si 82%, C 18%"}, {"frequency_cm-1": 559, "symmetry": "A1 (∥ c)", "relative_intensity": 0, "raman_active": true, "kinetic_energy": "Si 87%"}, {"frequency_cm-1": 561, "symmetry": "A1 (∥ c)", "relative_intensity": 0, "raman_active": true, "kinetic_energy": "Si 87%"}, {"frequency_cm-1": 594, "symmetry": "A1 (∥ c)", "relative_intensity": 0, "raman_active": true, "kinetic_energy": "Si 94%"}, {"frequency_cm-1": 596, "symmetry": "A1 (∥ c)", "relative_intensity": 0, "raman_active": true, "kinetic_energy": "Si 94%"}, {"frequency_cm-1": 614, "symmetry": "A1 (∥ c)", "relative_intensity": 0, "raman_active": true, "kinetic_energy": "Si 99%"}, {"frequency_cm-1": 615, "symmetry": "A1 (∥ c)", "relative_intensity": 0, "raman_active": true, "kinetic_energy": "Si 99%"}, {"frequency_cm-1": 769, "symmetry": "E (⊥ c)", "relative_intensity": 0, "raman_active": true, "kinetic_energy": "C 74%, Si 26%", "motion": "stretches Si–C"}, {"frequency_cm-1": 769, "symmetry": "E (⊥ c)", "relative_intensity": 0, "raman_active": true, "kinetic_energy": "C 74%, Si 26%", "motion": "stretches Si–C"}, {"frequency_cm-1": 770, "symmetry": "E (⊥ c)", "relative_intensity": 0, "raman_active": true, "kinetic_energy": "C 74%, Si 26%", "motion": "stretches Si–C"}, {"frequency_cm-1": 770, "symmetry": "E (⊥ c)", "relative_intensity": 0, "raman_active": true, "kinetic_energy": "C 74%, Si 26%", "motion": "stretches Si–C"}, {"frequency_cm-1": 771, "symmetry": "E (⊥ c)", "relative_intensity": 0, "raman_active": true, "kinetic_energy": "C 74%, Si 26%", "motion": "stretches Si–C"}, {"frequency_cm-1": 772, "symmetry": "E (⊥ c)", "relative_intensity": 0, "raman_active": true, "kinetic_energy": "C 74%, Si 26%", "motion": "stretches Si–C"}, {"frequency_cm-1": 775, "symmetry": "E (⊥ c)", "relative_intensity": 0, "raman_active": true, "kinetic_energy": "C 74%, Si 26%", "motion": "stretches Si–C"}, {"frequency_cm-1": 780, "symmetry": "E (⊥ c)", "relative_intensity": 0, "raman_active": true, "kinetic_energy": "C 74%, Si 26%", "motion": "stretches Si–C"}, {"frequency_cm-1": 781, "symmetry": "E (⊥ c)", "relative_intensity": 0, "raman_active": true, "kinetic_energy": "C 74%, Si 26%", "motion": "stretches Si–C"}, {"frequency_cm-1": 782, "symmetry": "E (⊥ c)", "relative_intensity": 0, "raman_active": true, "kinetic_energy": "C 74%, Si 26%", "motion": "stretches Si–C"}, {"frequency_cm-1": 785, "symmetry": "E (⊥ c)", "relative_intensity": 0, "raman_active": true, "kinetic_energy": "C 73%, Si 27%", "motion": "stretches Si–C"}, {"frequency_cm-1": 786, "symmetry": "E (⊥ c)", "relative_intensity": 0, "raman_active": true, "kinetic_energy": "C 73%, Si 27%", "motion": "stretches Si–C"}, {"frequency_cm-1": 789, "symmetry": "E (⊥ c)", "relative_intensity": 0, "raman_active": true, "kinetic_energy": "C 72%, Si 28%", "motion": "stretches Si–C"}, {"frequency_cm-1": 790, "symmetry": "E (⊥ c)", "relative_intensity": 0, "raman_active": true, "kinetic_energy": "C 72%, Si 28%", "motion": "stretches Si–C"}, {"frequency_cm-1": 791, "symmetry": "A1 (∥ c)", "relative_intensity": 72, "raman_active": true, "kinetic_energy": "C 70%, Si 30%", "motion": "stretches Si–C"}, {"frequency_cm-1": 794, "symmetry": "E (⊥ c)", "relative_intensity": 0, "raman_active": true, "kinetic_energy": "C 71%, Si 29%", "motion": "stretches Si–C"}, {"frequency_cm-1": 794, "symmetry": "E (⊥ c)", "relative_intensity": 0, "raman_active": true, "kinetic_energy": "C 71%, Si 29%", "motion": "stretches Si–C"}, {"frequency_cm-1": 797, "symmetry": "E (⊥ c)", "relative_intensity": 0, "raman_active": true, "kinetic_energy": "C 71%, Si 29%", "motion": "stretches Si–C"}, {"frequency_cm-1": 797, "symmetry": "E (⊥ c)", "relative_intensity": 1, "raman_active": true, "kinetic_energy": "C 71%, Si 29%", "motion": "stretches Si–C"}, {"frequency_cm-1": 799, "symmetry": "E (⊥ c)", "relative_intensity": 0, "raman_active": true, "kinetic_energy": "C 70%, Si 30%", "motion": "stretches Si–C"}, {"frequency_cm-1": 799, "symmetry": "E (⊥ c)", "relative_intensity": 38, "raman_active": true, "kinetic_energy": "C 70%, Si 30%", "motion": "stretches Si–C"}, {"frequency_cm-1": 800, "symmetry": "E (⊥ c)", "relative_intensity": 100, "raman_active": true, "kinetic_energy": "C 70%, Si 30%", "motion": "stretches Si–C"}, {"frequency_cm-1": 846, "symmetry": "A1 (∥ c)", "relative_intensity": 0, "raman_active": true, "kinetic_energy": "C 99%", "motion": "stretches Si–C"}, {"frequency_cm-1": 846, "symmetry": "A1 (∥ c)", "relative_intensity": 0, "raman_active": true, "kinetic_energy": "C 99%", "motion": "stretches Si–C"}, {"frequency_cm-1": 856, "symmetry": "A1 (∥ c)", "relative_intensity": 0, "raman_active": true, "kinetic_energy": "C 94%", "motion": "stretches Si–C"}, {"frequency_cm-1": 857, "symmetry": "A1 (∥ c)", "relative_intensity": 0, "raman_active": true, "kinetic_energy": "C 94%", "motion": "stretches Si–C"}, {"frequency_cm-1": 874, "symmetry": "A1 (∥ c)", "relative_intensity": 0, "raman_active": true, "kinetic_energy": "C 87%", "motion": "stretches Si–C"}, {"frequency_cm-1": 874, "symmetry": "A1 (∥ c)", "relative_intensity": 0, "raman_active": true, "kinetic_energy": "C 87%", "motion": "stretches Si–C"}, {"frequency_cm-1": 892, "symmetry": "A1 (∥ c)", "relative_intensity": 0, "raman_active": true, "kinetic_energy": "C 82%, Si 18%", "motion": "stretches Si–C"}, {"frequency_cm-1": 896, "symmetry": "A1 (∥ c)", "relative_intensity": 0, "raman_active": true, "kinetic_energy": "C 82%, Si 18%", "motion": "stretches Si–C"}, {"frequency_cm-1": 913, "symmetry": "A1 (∥ c)", "relative_intensity": 0, "raman_active": true, "kinetic_energy": "C 78%, Si 22%", "motion": "stretches Si–C"}, {"frequency_cm-1": 914, "symmetry": "A1 (∥ c)", "relative_intensity": 0, "raman_active": true, "kinetic_energy": "C 78%, Si 22%", "motion": "stretches Si–C"}, {"frequency_cm-1": 930, "symmetry": "A1 (∥ c)", "relative_intensity": 0, "raman_active": true, "kinetic_energy": "C 75%, Si 25%", "motion": "stretches Si–C"}, {"frequency_cm-1": 931, "symmetry": "A1 (∥ c)", "relative_intensity": 0, "raman_active": true, "kinetic_energy": "C 75%, Si 25%", "motion": "stretches Si–C"}, {"frequency_cm-1": 945, "symmetry": "A1 (∥ c)", "relative_intensity": 0, "raman_active": true, "kinetic_energy": "C 73%, Si 27%", "motion": "stretches Si–C"}, {"frequency_cm-1": 946, "symmetry": "A1 (∥ c)", "relative_intensity": 0, "raman_active": true, "kinetic_energy": "C 73%, Si 27%", "motion": "stretches Si–C"}, {"frequency_cm-1": 959, "symmetry": "A1 (∥ c)", "relative_intensity": 0, "raman_active": true, "kinetic_energy": "C 72%, Si 28%", "motion": "stretches Si–C"}, {"frequency_cm-1": 959, "symmetry": "A1 (∥ c)", "relative_intensity": 0, "raman_active": true, "kinetic_energy": "C 72%, Si 28%", "motion": "stretches Si–C"}, {"frequency_cm-1": 966, "symmetry": "A1 (∥ c)", "relative_intensity": 0, "raman_active": true, "kinetic_energy": "C 71%, Si 29%", "motion": "stretches Si–C"}, {"frequency_cm-1": 967, "symmetry": "A1 (∥ c)", "relative_intensity": 0, "raman_active": true, "kinetic_energy": "C 71%, Si 29%", "motion": "stretches Si–C"}, {"frequency_cm-1": 971, "symmetry": "A1 (∥ c)", "relative_intensity": 0, "raman_active": true, "kinetic_energy": "C 70%, Si 30%", "motion": "stretches Si–C"}, {"frequency_cm-1": 973, "symmetry": "A1 (∥ c)", "relative_intensity": 0, "raman_active": true, "kinetic_energy": "C 70%, Si 30%", "motion": "stretches Si–C"}]}, "measured": ["Measured on SiC (cubic, F-43m): zone-centre LO phonon 975 cm⁻¹ (CVD material with residual strain, Raman spectroscopy).", "Measured on SiC (3C, F-43m): zone-centre LO phonon 972 cm⁻¹ (bulk value).", "Measured on SiC (3C, F-43m): zone-centre LO phonon 972.7 cm⁻¹ (single crystal, 298 K, zero-pressure value of fit to pressure-dependent data, Raman scattering)."], "ground_state": {"method": "r²SCAN", "program": "dft", "energy_above_hull_meV_per_atom": 0, "magnetic_order": "none"}, "notes_on_the_results": {"notes": ["The Born charges, as means over directions and each element's atoms, are 2.73 for Si and −2.73 for C."]}, "run_times": {"this_property": ["r²SCAN DFPT Γ-point phonons, permittivity and Born charges with their ground state (42 atoms, 64 k-points, further k-points of its own for the field's response): 2.0 min on 16 vCPUs (AMD EPYC)."]}}